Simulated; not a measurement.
{"series": "Core levels of the products of the adsorption of the hydrogen halides on bare Si(111), with adatoms and rest atoms (2×2)", "what_changes": "the halogen", "about": "These values are gathered from the members' own records, and the series may have further members that aren't given here. A pair of members is compared in the methods that have both. The methods disagree on it if two put it in opposite orders, each by more than any stated margin, and it's otherwise too close to tell if one is within that margin. Signs are counted likewise. A percentage is null where the mean size is within the margin. Agreement between methods doesn't show that they're right.", "quantities": [{"quantity": "shift of the named atom's line from the free molecule's, in eV", "methods_and_checks": ["Plane-wave PAW DFT in VASP 6.6.1, as the difference of total energies with and without a core hole, corrected on a surface for the hole's periodic images. Each functional takes the same structure, which r²SCAN+rVV10 in our DFT code relaxed, mostly from a learned potential's proposal. Each element's binding energies are tied to one measured line, so the functionals' agreement on their size shows little, and it's their changes between members that test them. The runs have a frozen core, and on our test molecules r²SCAN's 2p shifts of Al, Si, P and S were on average 6 to 7% larger than all-electron PySCF's, by up to 0.6 eV, and some metals' were off by as large a share or more. A small shift whose initial- and final-state parts nearly cancel can be off by a larger one. A member with unlike atoms of an element gives the sort that its note names. Unless the quantity names an element, that atom can be of another element from one member to the next, as the one that binds comes first. Outside metals each face has its own zero, its vacuum level, so a change of binding energy between faces includes that of their potentials, and spectra wouldn't show it as it stands. Members can differ in their site and coverage, and their own records have the known errors."], "members": [{"member": "HF", "note": "1s of F, bonded to Si of the surface; counted from free HF's F bonded to H", "r²SCAN": -3.69, "HSE06": -3.82, "PBEsol": -3.73}, {"member": "HCl", "note": "2p3/2 of Cl, bonded to Si of the surface; counted from free HCl's Cl bonded to H", "r²SCAN": -3.62, "HSE06": -3.68, "PBEsol": -3.64}, {"member": "HBr", "note": "3d5/2 of Br, bonded to Si of the surface; counted from free HBr's Br bonded to H; its sort is unchecked against measurements", "r²SCAN": -3.46, "HSE06": -3.52, "PBEsol": -3.47}], "agreement": {"margin": 0.1, "all methods": {"on_each_member's_sign": {"agree": 3, "disagree": 0}, "on_each_pair's_order": {"agree": 2, "disagree": 0, "too_close_to_tell": 1}}, "HSE06 against r²SCAN": {"on_each_member's_sign": {"agree": 3, "disagree": 0}, "on_each_pair's_order": {"agree": 2, "disagree": 0, "too_close_to_tell": 1}, "mean_difference": -0.0833, "mean_absolute_difference_as_percent_of_the_mean_size": 2.3, "mean_absolute_difference_in_changes_between_members_as_percent_of_their_mean_size": 30.4}, "PBEsol against r²SCAN": {"on_each_member's_sign": {"agree": 3, "disagree": 0}, "on_each_pair's_order": {"agree": 2, "disagree": 0, "too_close_to_tell": 1}, "mean_difference": -0.0233, "mean_absolute_difference_as_percent_of_the_mean_size": 0.6, "mean_absolute_difference_in_changes_between_members_as_percent_of_their_mean_size": 13.0}}}, {"quantity": "shift from the substrate's own line, of a surface atom that the species has changed, in eV", "methods_and_checks": ["Plane-wave PAW DFT in VASP 6.6.1, as the difference of total energies with and without a core hole, corrected on a surface for the hole's periodic images. Each functional takes the same structure, which r²SCAN+rVV10 in our DFT code relaxed, mostly from a learned potential's proposal. Each element's binding energies are tied to one measured line, so the functionals' agreement on their size shows little, and it's their changes between members that test them. The runs have a frozen core, and on our test molecules r²SCAN's 2p shifts of Al, Si, P and S were on average 6 to 7% larger than all-electron PySCF's, by up to 0.6 eV, and some metals' were off by as large a share or more. A small shift whose initial- and final-state parts nearly cancel can be off by a larger one. A member with unlike atoms of an element gives the sort that its note names. Unless the quantity names an element, that atom can be of another element from one member to the next, as the one that binds comes first. Outside metals each face has its own zero, its vacuum level, so a change of binding energy between faces includes that of their potentials, and spectra wouldn't show it as it stands. Members can differ in their site and coverage, and their own records have the known errors."], "members": [{"member": "HF", "note": "2p3/2 of surface Si bonded to 3 Si, and to F of the species", "r²SCAN": 1.5, "HSE06": 1.54, "PBEsol": 1.36}, {"member": "HCl", "note": "2p3/2 of surface Si bonded to 3 Si, and to Cl of the species", "r²SCAN": 1.02, "HSE06": 1.05, "PBEsol": 0.91}, {"member": "HBr", "note": "2p3/2 of surface Si bonded to 3 Si, and to Br of the species; its sort is unchecked against measurements", "r²SCAN": 0.94, "HSE06": 0.97, "PBEsol": 0.83}], "agreement": {"margin": 0.1, "all methods": {"on_each_member's_sign": {"agree": 3, "disagree": 0}, "on_each_pair's_order": {"agree": 2, "disagree": 0, "too_close_to_tell": 1}}, "HSE06 against r²SCAN": {"on_each_member's_sign": {"agree": 3, "disagree": 0}, "on_each_pair's_order": {"agree": 2, "disagree": 0, "too_close_to_tell": 1}, "mean_difference": 0.0333, "mean_absolute_difference_as_percent_of_the_mean_size": 2.9, "mean_absolute_difference_in_changes_between_members_as_percent_of_their_mean_size": 1.8}, "PBEsol against r²SCAN": {"on_each_member's_sign": {"agree": 3, "disagree": 0}, "on_each_pair's_order": {"agree": 2, "disagree": 0, "too_close_to_tell": 1}, "mean_difference": -0.12, "mean_absolute_difference_as_percent_of_the_mean_size": 10.4, "mean_absolute_difference_in_changes_between_members_as_percent_of_their_mean_size": 5.4}}}]}